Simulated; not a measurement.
{"formula": "Sr2PtAgSn2", "space_group": "Pmc2_1", "property": "electric field gradients and quadrupole couplings", "method": {"name": "r²SCAN", "program": "dft", "known_error": "These runs use's own PAW data, which differ from the ground state's."}, "notes": ["The gradients are for atoms at rest. Vzz is the tensor's principal value of largest size. A coupling is the size of eQVzz/h, for the isotope's tabulated quadrupole moment Q (Stone, IAEA, INDC(NDS)-0833, 2021). A site's number counts its element's sites in the structure's order.", "Spin–orbit coupling is left out, which can move the gradients at and beside Pt and Sn. In our tests it moved some heavy elements' by next to nothing, and Bi's in Bi₂Se₃ by over half.", "We haven't compared a gradient at Pt with measurement, so the known error doesn't cover it."], "caution": "Some of these results are doubtful; see the notes after them.", "values": {"sites": {"Sr1": {"Vzz_1e21_V_per_m2": -2.58, "asymmetry": 0.85, "isotope": "87Sr", "quadrupole_coupling_size_MHz": 19.0, "highest_NQR_line_MHz": 2.97}, "Sr2": {"Vzz_1e21_V_per_m2": 3.79, "asymmetry": 0.11, "isotope": "87Sr", "quadrupole_coupling_size_MHz": 28.0, "highest_NQR_line_MHz": 4.66}, "Pt": {"Vzz_1e21_V_per_m2": 15.2, "asymmetry": 0.23, "Vzz_axis": "at 82° to its shortest bond (to Sn)"}, "Ag": {"Vzz_1e21_V_per_m2": 5.21, "asymmetry": 0.16}, "Sn1": {"Vzz_1e21_V_per_m2": 12.3, "asymmetry": 0.31}, "Sn2": {"Vzz_1e21_V_per_m2": 11.4, "asymmetry": 0.09}}}, "structure": {"cell": {"a": 4.818, "b": 8.181, "c": 7.829}, "sites": [["Sr", "2a", 0, 0.0536, 0], ["Sr", "2b", 0.5, 0.4449, 0.0237], ["Pt", "2a", 0, 0.3387, 0.7065], ["Ag", "2b", 0.5, 0.1589, 0.316], ["Sn", "2a", 0, 0.3457, 0.3341], ["Sn", "2b", 0.5, 0.1758, 0.6948]], "relaxed_in": "r²SCAN", "starting_structure": "a calculated one, made by putting other elements into a structure from the Materials Project or the Crystallography Open Database and relaxing it with the learned potential PET-OMat"}, "ground_state": {"method": "r²SCAN", "program": "dft", "energy_above_hull_meV_per_atom": 38, "magnetic_order": "none"}, "notes_on_the_results": {"notes": ["By Löwdin's projections in the DFT code, Pt's d orbitals hold 9.08 electrons, and dxy + dx²−y² − (dxz + dyz)/2 − dz² is −0.02, with z along the axis of Vzz. These counts move charge from anions to cations, so they compare only between sites with like neighbours, and to about 0.03 electron. A positive imbalance makes Vzz more positive, but uneven p orbitals, which aren't counted, often outweigh it.", "The gradient at Pt is what is left of large parts that cancel.", "At Sr1, Sr2, Ag, Sn1 and Sn2, a coarser mesh of k-points may change the gradient by up to a quarter, or by 0.04 × 10²¹ V/m² where it is small.", "Where the asymmetry is near 1, Vzz's sign and axis say little."]}, "run_times": {"this_property": ["r²SCAN single point with electric field gradients (12 atoms, 600 k-points): 4.2 min on 4 vCPUs (Intel Xeon).", "r²SCAN single point with electric field gradients on a coarser k-mesh as a check (12 atoms, 300 k-points): 1.9 min on 4 vCPUs (Intel Xeon).", "r²SCAN single point (12 atoms, 300 k-points): 24 s on 16 vCPUs (AMD EPYC).", "Together these used 31 vCPU-minutes."]}}